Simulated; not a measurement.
{"formula": "KNbOCl4", "space_group": "C2", "property": "spin–orbit splittings at the band edges", "method": {"name": "r²SCAN with spin–orbit coupling", "program": "dft", "known_error": "In our tests on 11 semiconductors with no atom heavier than tellurium, r²SCAN's split-off energies were typically 5% under the measured ones (in Carrier and Wei, arXiv:cond-mat/0403409), while its gaps are usually too narrow, and its spin splittings have had only one test against measurement (Sakano et al., arXiv:1205.3005)."}, "notes": ["The bands, and so the gap, were made self-consistent with spin–orbit coupling, with no atom moved.", "Coordinates of k are in the reciprocal axes of the conventional cell.", "The remaining notes are on the crystal's structure and ground state.", "The gap of a halide in r²SCAN+rVV10 is typically 25 to 35% too narrow, by our tests."], "values": {"r²SCAN_gap_without_the_coupling_eV": 2.83, "r²SCAN_gap_with_the_coupling_eV": 2.82, "valence_top_at": "near k = (0.75, 0.17, 0.04)", "conduction_bottom_at": "zone-boundary point k = (1, 0, 0)", "valence_spin_splitting_meV": 6, "conduction_spin_splitting_meV": 0, "conduction_spin_splitting_coefficient_α_eV_Å": "under 0.05"}, "structure": {"cell": {"a": 12.165, "b": 3.996, "c": 7.144, "beta": 107.76}, "sites": [["K", "2a", 0, 0, 0], ["Nb", "2b", 0, 0.5613, 0.5], ["O", "2b", 0, 1.0016, 0.5], ["Cl", "4c", 0.1415, 0.493, 0.3334], ["Cl", "4c", 0.1463, 0.4933, 0.8106]], "relaxed_in": "r²SCAN+rVV10", "starting_structure": "a calculated one, made by putting other elements into a structure from the Materials Project or the Crystallography Open Database and relaxing it with the learned potential PET-OMat"}, "ground_state": {"method": "r²SCAN+rVV10", "program": "dft", "energy_above_hull_meV_per_atom": 0, "magnetic_order": "none"}, "notes_on_the_results": {"notes": ["Without the coupling, neither edge is a threefold level that lies clear of the other bands, so no split-off energy is given.", "Spins at the valence edge: the band's two branches lie 5.8 meV apart. The edge is a valley away from the k-points at which time reversal makes them meet, so it has no linear coefficient. Of such points the band comes nearest to the edge at the zone-boundary point k = (1, 0, 0), 14 meV lower, near which its branches part by 2αk, with α of 0.06 eV Å along [3 0 −2] and next to nothing across it.", "Spins at the conduction edge: the band's two branches lie within 1 meV of each other. Near the zone-boundary point k = (1, 0, 0) they have no splitting that is linear in k, or one with a coefficient under 0.05 eV Å. The fit gives about 0.031, which is too small to be resolved here."]}, "run_times": {"this_property": ["r²SCAN single point, 2 runs (7 atoms): 7 s (72 k-points) and 12 s (225 k-points) on 4 vCPUs (AMD EPYC).", "r²SCAN single point with band energies, 2 runs (7 atoms, 72 k-points): 7 s (bands at 20 k-points) and 14 s (bands at 139 k-points) on 4 vCPUs (AMD EPYC).", "r²SCAN+SOC single point with band energies (7 atoms, 72 k-points, with a search for the band edges over many further k-points): 20 s on 16 vCPUs (AMD EPYC).", "Together these used 8.0 vCPU-minutes."]}}